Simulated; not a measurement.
{"formula": "MoCoB3", "space_group": "Cmcm", "property": "optical response and colour of a metal", "method": {"name": "r²SCAN", "program": "dft", "known_error": "In our tests on 21 metals, its reflectance near 633 nm missed the measured one by 4 percentage points in the median, but by 19 to 28 in copper, TiN and AuAl₂, and in an earlier test by 38 in VN."}, "notes": ["The spectrum is that of independent particles, without local fields or spin–orbit coupling. The free electrons' damping isn't calculated, but taken as 0.1 eV. The transitions between bands are smeared by 0.1 eV, and their lifetimes, which would smooth peaks and dips, are left out.", "A reflectance is a flat surface's at normal incidence, and the colour is that of its mirror reflection in daylight. They and ε are means over polarisations. The film is free-standing and has that mean ε, and the sunlight is AM1.5G. The sphere is far smaller than the wavelength, and a value for a range is a mean over photon energy.", "The lowest plasmon is taken as the first energy at which ε₁ rises through zero with an ε₂ under 2, or under 5 if that zero is sharp.", "The remaining notes are on the crystal's structure and ground state.", "r²SCAN puts the magnetic metals Cr, Fe and Co too low in energy beside many of their compounds, so one that has been made can seem unstable, most of all where that element is among its competing phases."], "structure": {"cell": {"a": 3.092, "b": 17.69, "c": 3.036}, "sites": [["Mo", "4c", 0, 0.0746, 0.25], ["Co", "4c", 0, 0.7953, 0.25], ["B", "4c", 0, 0.3706, 0.25], ["B", "4c", 0, 0.4742, 0.25], ["B", "4c", 0, 0.6825, 0.25]], "relaxed_in": "r²SCAN", "starting_structure": "a calculated one from the Alexandria database"}, "values": {"unscreened_plasma_energy_of_free_electrons_eV": 4.39, "least_unscreened_plasma_energy_over_polarisations_eV": 3.37, "polarisation_of_plasmon_and_onset": "along c", "lowest_plasmon_eV": null, "interband_onset_eV": null, "reflectance_percent": {"450 nm": 54, "550 nm": 59, "633 nm": 59, "650 nm": 59}, "permittivity_at_633_nm": {"ε1": -0.16, "ε2": 27}, "interband_ε2": {"0.5 eV": 58, "0.75 eV": 44, "1 eV": 47, "1.25 eV": 49, "1.5 eV": 40, "2 eV": 27, "3 eV": 15, "5 eV": 10}, "plasmonic_quality_−ε1/ε2_at_633_nm": 0.01, "colour_CIELAB": {"L*": 82, "a*": -2, "b*": 5, "C*": 5}, "sunlight_absorbed_by_an_opaque_piece_percent": 38, "daylight_through_a_10_nm_film_percent": 17, "width_of_hyperbolic_range_eV": 0.0, "absorption_of_a_small_sphere_in_water_um2_per_um3": {"400 to 700 nm": 14, "700 to 1350 nm": 3.7}, "mean_interband_ε2_from_800_to_2500_nm": 46}, "ground_state": {"method": "r²SCAN", "program": "dft", "energy_above_hull_meV_per_atom": 71, "magnetic_order": "none"}, "notes_on_the_results": {"notes": ["The free electrons' plasma energy is 4.39 eV (4.8 along a, 3.4 along b and 4.9 along c). The plasmon is given for light polarised along c, where the crystal conducts best. That polarisation's ε₁ first rises through zero at 0.98 eV, but with an ε₂ of 35 that is too damped to count as a plasmon. That polarisation has no plasmon up to 24 eV.", "Up to 8 eV, the mean ε₂ of the transitions between bands has a local peak of 50 at 1.2 eV. For light polarised along c, the ε₂ of the transitions between bands is already over 1 at 0.3 eV, the lowest energy that is looked at, so no onset is given.", "At 633 nm, by axis, ε is 7.0 + 32i along a, −9.7 + 24i along b and 2.2 + 23i along c. Depending on the polarisation, it reflects 58% along a, 65% along b and 55% along c, a contrast of 10 points.", "The absorption of a small sphere of it in water has no strong, clear peak between 0.5 and 5 eV, but rises to 38 μm² per μm³ by 5 eV. The sphere's plasmon needs ε₁ near −3.5 and a small ε₂.", "From 5.92 eV to 7.90 eV, ε₁ is negative for one polarisation and positive for another, and that is the widest of several such stretches. But to count as hyperbolic it has to be larger in size than ε₂ in both, and no such range is 0.05 eV wide. Within that stretch it comes nearest at 7.16 eV, where ε is −2.2 + 7.6i along a, 1.8 + 8.1i along b and 1.2 + 10i along c."]}, "run_times": {"this_property": ["r²SCAN single point with independent-particle optics (10 atoms, 720 k-points, 360-point k-mesh for the optics, 93 bands, k·p interpolation between the k-points): 80 s on 4 vCPUs (AMD EPYC)."]}}